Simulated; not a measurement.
{"formula": "SnBS3", "space_group": "P2_1/c", "property": "Seebeck coefficient against doping and temperature", "of": {"carriers": "holes"}, "method": {"name": "Boltzmann equation at a constant relaxation time, on HSE06's bands with spin–orbit coupling, as our own script fitted them to its levels and r²SCAN's", "program": "The DFT code and BoltzTraP2 26.3.1", "known_error": "In our only tests with gaps over 1 eV in r²SCAN, on three oxides and TiCoSb, whose gaps reach 2.2 eV, it fell short of all 14 measured coefficients, typically by a third. Our checks add no k-points between the lines that a note describes, so a value can occasionally be off by several times what they show, above all where many bands cross near an edge, as in a supercell."}, "notes": ["Each mass is that of one parabolic band with as many holes and the same conductivity or Seebeck coefficient.", "The values without an axis are for grains of all orientations side by side. In so low a symmetry the axes are the conductivity's principal ones, which are found anew at each doping and temperature.", "While one sign of carrier conducts, the coefficient depends on how the relaxation time changes with energy, and not on its length. The second set of values has scattering in proportion to the density of states, which in doped crystals missed measurements by more, nearly always falling short, and sometimes had the wrong sign.", "Doping only moves the Fermi level in the static crystal's bands, which is crude at 10²¹ per cm³. Phonon drag and polarons are left out, and whether the crystal can be so doped or so heated isn't calculated.", "The remaining notes are on the crystal's structure and ground state.", "The gap in r²SCAN+rVV10 is typically 20 to 30% too narrow, by our tests."], "caution": "Some of these results are doubtful; see the notes after them.", "structure": {"cell": {"a": 7.852, "b": 6.329, "c": 10.783, "beta": 128.55}, "sites": [["Sn", "4e", 0.1361, 0.2428, 0.2015], ["B", "4e", 0.41, 0.6543, 0.4139], ["S", "4e", 0.1252, 0.6773, 0.219], ["S", "4e", 0.4109, 0.0982, 0.5186], ["S", "4e", 0.4252, 0.5637, 0.5926]], "relaxed_in": "r²SCAN+rVV10", "starting_structure": "a calculated one from the Alexandria database"}, "values": {"net_doping_per_cm3": [1e+18, 1e+19, 1e+20, 1e+21], "seebeck_coefficient_microvolt_per_K": {"300 K": [653, 455, 261, 94], "600 K": [735, 537, 339, 150], "900 K": [778, 580, 382, 188]}, "seebeck_coefficient_with_scattering_by_density_of_states_microvolt_per_K": {"300 K": [597, 399, 204, 36], "600 K": [684, 485, 288, 106], "900 K": [741, 543, 346, 159]}, "seebeck_coefficient_by_axis_microvolt_per_K": {"best conducting": {"300 K": [649, 451, 256, 84], "600 K": [723, 525, 327, 135], "900 K": [763, 564, 366, 171]}, "second": {"300 K": [646, 448, 255, 96], "600 K": [735, 537, 340, 152], "900 K": [780, 581, 383, 190]}, "third": {"300 K": [696, 498, 301, 118], "600 K": [771, 573, 375, 182], "900 K": [814, 615, 417, 221]}}, "conductivity_over_relaxation_time_1e18_per_ohm_m_s": {"300 K": [0.019, 0.19, 1.8, 14], "600 K": [0.013, 0.13, 1.2, 10], "900 K": [0.0094, 0.094, 0.92, 8.2]}, "conductivity_over_relaxation_time_by_axis_1e18_per_ohm_m_s": {"best conducting": {"300 K": [0.029, 0.29, 2.8, 21], "600 K": [0.018, 0.18, 1.8, 14], "900 K": [0.013, 0.13, 1.2, 11]}, "second": {"300 K": [0.021, 0.21, 2.0, 15], "600 K": [0.014, 0.14, 1.3, 11], "900 K": [0.01, 0.1, 1.0, 8.9]}, "third": {"300 K": [0.0064, 0.065, 0.66, 6.9], "600 K": [0.006, 0.06, 0.59, 5.6], "900 K": [0.0052, 0.052, 0.52, 5.0]}}, "fermi_level_below_the_valence_band_top_eV": {"300 K": [-0.14, -0.08, -0.01, 0.08], "600 K": [-0.33, -0.22, -0.09, 0.04], "900 K": [-0.56, -0.38, -0.2, 0.0]}, "conductivity_mass_in_electron_masses": {"300 K": [1.5, 1.5, 1.6, 2.0], "600 K": [2.2, 2.2, 2.3, 2.7], "900 K": [3.0, 3.0, 3.1, 3.5]}, "seebeck_mass_in_electron_masses": {"300 K": [3.4, 3.4, 3.5, 3.3], "600 K": [3.2, 3.2, 3.2, 3.0], "900 K": [3.0, 3.0, 3.0, 2.9]}, "highest_power_factor_over_relaxation_time_1e10_W_per_m_K2_s": {"300 K": 16, "600 K": 24, "900 K": 29}, "doping_at_that_power_factor_per_cm3": {"300 K": 4e+20, "600 K": 7e+20, "900 K": 1e+21}, "seebeck_coefficient_at_that_power_factor_microvolt_per_K": {"300 K": 158, "600 K": 183, "900 K": 188}, "gap_of_these_bands_eV": 2.37}, "ground_state": {"method": "r²SCAN+rVV10", "program": "dft", "energy_above_hull_meV_per_atom": 114, "magnetic_order": "none"}, "notes_on_the_results": {"notes": ["The bands are r²SCAN's, corrected by a fit to HSE06's own levels at 36 k-points. Near the edges the fit misses a point that is left out of it by about 3 meV, on average.", "The bands have a gap of 2.37 eV, against a gap of 1.96 eV in r²SCAN with spin–orbit coupling.", "Within 0.3 eV of their top, the valence bands have maxima at a point near k = (0.5, 0.35, 0) (2 valleys) and at Γ (one valley, 0.05 eV lower). Here k is in the reciprocal axes of the conventional cell. Valleys with a barrier of under 15 meV between them count as one. Where two bands cross, the interpolation can make the crossing look like a valley.", "The sums count the calculated bands' states within 1.2 eV of the band edges, with BoltzTraP2's limit on the Fermi function's argument (fd._FD_XMAX) set to 60. For the second set, our script finds the mean squared velocity at each energy in bins of 0.005 meV, on up to eight randomly shifted k-meshes.", "BoltzTraP2 interpolated the bands from 1,316 k-points that symmetry leaves distinct, and misses further points near the edges by about 2 meV. The crystal's lattice planes lie up to 8.4 Å apart, so each k-point near a band edge was put on a line of 12 across the zone, at right angles to those planes. As a check, the sums were repeated with lines of half as many, and with a Fourier series that is smoother from one line to the next, each time with other random shifts. That changes the given tables of Seebeck coefficients and conductivities by 3% or less, with a coefficient's size taken as at least 86 μV/K and at most 500.", "The highest power factor is sought among the dopings of 10¹⁷ to 10²¹ per cm³ that give the coefficient the carriers' own sign, and leave the Fermi level within 0.5 eV of the gap. At 900 K it is still rising at one of those limits."]}, "run_times": {"this_property": ["r²SCAN single point (20 atoms, 24 k-points): 11 s on 4 vCPUs (AMD EPYC).", "r²SCAN single point (20 atoms, 90 k-points): 8 s on 16 vCPUs (AMD EPYC).", "r²SCAN single point with band energies, 4 runs (20 atoms, 24 k-points): from 8 s (bands at 21 k-points) to 10 s (bands at 40 k-points) on 16 vCPUs (AMD EPYC), summing to 36 s.", "r²SCAN single point with band energies, 2 runs (20 atoms, 24 k-points): 12 s (bands at 8 k-points) and 16 s (bands at 15 k-points) on 4 vCPUs (AMD EPYC).", "r²SCAN+SOC single point with band energies, 12 runs (20 atoms, 24 k-points): from 7 s (bands at 6 k-points) to 1.9 min (bands at 83 k-points) on 16 vCPUs, summing to 10 min.", "Gaussian-process model of a hybrid's correction to the bands, 3 runs: 4 to 5 s each on 4 vCPUs (Intel Xeon), summing to 13 s.", "HSE06+SOC single point with band energies, 2 runs (20 atoms, 12 k-points, light settings): 91 s (bands at 12 k-points) and 2.3 min (bands at 18 k-points) on 32 vCPUs.", "r²SCAN+SOC single point with band energies, 9 runs (20 atoms, 24 k-points): from 59 s to 6.5 min (both of those: bands at 93 k-points) on 16 vCPUs (Intel Xeon), summing to 34 min.", "BoltzTraP2, band interpolation and Boltzmann transport, 3 runs (20 atoms, 14 bands): from 26 s (1,316 irreducible k-points) to 64 s (1,102 irreducible k-points) on 4 vCPUs (AMD EPYC), summing to 2.3 min.", "BoltzTraP2, band interpolation and search for valleys (20 atoms, 14 bands, 486 irreducible k-points): 18 s on 4 vCPUs (AMD EPYC).", "Together these used 14 vCPU-hours."]}}